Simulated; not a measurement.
{"formula": "SrSn2O3", "space_group": "Pcca", "property": "relaxed structure and formation energy", "method": {"name": "r²SCAN+rVV10", "program": "dft", "known_error": "On layered crystals in our tests, it missed measured formation enthalpies by 0.08 eV per atom and volumes by 1.9% on average. Its competing phases and elements may have used one too. Put on one zero, their energies agreed within 0.13 meV per atom in nine of ten, but about one magnetic run in fifty ended in another state."}, "notes": ["The values with spin–orbit coupling rest on a further run, with no atom moved. All the others leave it out.", "The hull is built from a list of measured and predicted phases of these elements, in the same method. Most of those were relaxed by a learned potential and then loosely by DFT, which in a few left the potential's cell as it was.", "A label such as O1 counts that element's sites, in the structure's order.", "Our list of phases has no other structure of this formula, so none was compared.", "The gap in r²SCAN+rVV10 is typically 20 to 30% too narrow, by our tests."], "caution": "Some of these results are doubtful; see the notes after them.", "structure": {"cell": {"a": 5.686, "b": 9.64, "c": 9.831}, "sites": [["Sr", "4d", 0.25, 0, 0.1241], ["Sn", "8f", 0.1326, 0.2878, 0.4097], ["O", "4c", 0, 0.164, 0.25], ["O", "8f", 0.0722, 0.1637, 0.9511]], "relaxed_in": "r²SCAN+rVV10", "before_relaxation": {"source": "a calculated one from the Open Quantum Materials Database", "space_group": "Pcca", "cell": {"a": 5.716, "b": 9.256, "c": 9.955}, "sites": [["Sr", "4d", 0.25, 0, 0.1224], ["Sn", "8f", 0.1299, 0.3021, 0.4087], ["O", "4c", 0, 0.1684, 0.25], ["O", "8f", 0.0717, 0.1725, 0.9496]]}}, "values": {"formation_energy_eV_per_atom": -2.0, "energy_above_hull_meV_per_atom": 139, "cohesive_energy_eV_per_atom": 4.9, "band_gap_eV": 2.26, "gap_is_direct": false, "least_direct_gap_eV": 2.43, "density_g_per_cm3": 4.6, "volume_Å3_per_atom": 22.45, "magnetic_order": "none", "formation_energy_with_spin_orbit_eV_per_atom": -1.993, "band_gap_with_spin_orbit_eV": 2.25, "least_direct_gap_with_spin_orbit_eV": 2.43, "dimensions_of_bonding": 2, "is_polar": false, "nearest_neighbours_Å": {"Sn–O": 2.1, "Sr–O": 2.46}, "neighbours": {"Sr": "6 O (2 at 2.46 and 4 at 2.53 Å)", "Sn": "3 O (1 at 2.10, 1 at 2.11 and 1 at 2.16 Å) [SnO₃ trigonal pyramid]", "O1": "2 Sn at 2.11 Å (111° apart) and 2 Sr at 2.46 Å", "O2": "2 Sn at 2.10 and 2.16 Å (104° apart) and 2 Sr at 2.53 Å"}, "shortest_distances_of_other_pairs_Å": {"Sn–Sn": 3.35, "Sr–Sn": 3.54, "Sr–Sr": 3.75}, "lowest_mixture_of_other_formulas": [{"formula": "SrSnO3", "space_group": "Pnma", "share_of_atoms": 0.833, "formation_energy_eV_per_atom": -2.567, "structure_is_from": "the Materials Project"}, {"formula": "Sn", "share_of_atoms": 0.167}], "energy_above_that_mixture_meV_per_atom": 139}, "notes_on_the_results": {"notes": ["DFT reaches this structure both by itself and after a learned potential has taken the relaxation's first steps. No distortion of lower symmetry was looked for, except any that an order of spins or orbitals brings, so the crystal may be unstable against one.", "In a separate calculation of its elastic constants at 0 K, a strain lowered the structure's energy, so it came out mechanically unstable. These values are for it undistorted.", "The strongest bonds, judged by their lengths, form layers, and the shortest contact between those is Sn–Sn at 4.30 Å.", "The formation energy is relative to fcc Sr (ferromagnetic in r²SCAN+rVV10, unlike the real metal; the moments lower it by about 8 meV per atom), grey Sn and O₂ molecules.", "The relaxed crystal is itself among the listed phases, one from OQMD.", "No moments survive from a start with parallel spins.", "The band gap is indirect, from Γ to a point near k = (0.4, 0, 0). The least direct gap lies at a point near k = (0.38, 0.44, 0). Here k is in the reciprocal axes of the conventional cell."]}, "run_times": {"relaxation_and_ground_state": ["The learned potential PET-MAD, first guess at the structure, which DFT may not use (24 atoms): 11 s on 4 vCPUs (Intel Xeon).", "r²SCAN+rVV10 single point, 2 runs (24 atoms): 13 s (12 k-points) and 22 s (16 k-points, spin-polarised) on 4 vCPUs (AMD EPYC).", "r²SCAN+rVV10 single point (24 atoms, 24 k-points, spin-polarised): 11 s on 16 vCPUs (AMD EPYC).", "r²SCAN+rVV10 relaxation, 4 runs (24 atoms): from 6 s (12 k-points, 5 steps) to 18 s (16 k-points, 7 steps) on 16 vCPUs (AMD EPYC), summing to 47 s.", "r²SCAN+rVV10 single point with band energies, 3 runs (24 atoms, 16 k-points): from 8 s (bands at 25 k-points) to 17 s (bands at 54 k-points) on 16 vCPUs (AMD EPYC), summing to 34 s.", "r²SCAN+rVV10+SOC single point with band energies (24 atoms, 12 k-points, bands at 16 k-points): 21 s on 16 vCPUs (AMD EPYC).", "Together these used 33 vCPU-minutes."]}}